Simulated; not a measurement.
{"formula": "Mn5Si3", "space_group": "P6_3/mcm", "property": "magnetic ground state among collinear orders", "method": {"name": "r²SCAN", "program": "dft", "known_error": "On metals of V to Ni other than oxides and halides in our tests, it told rightly whether a magnet has a net moment or is an antiferromagnet in 82 of 96, made strong magnets' net moments 14% too large on average, and gave moments to 13 of 22 that have no magnetic order."}, "notes": ["The moments are spins alone, and a site's is that within a sphere whose radius is about 0.4 of its atom's shortest bond.", "A label such as Mn1 counts that element's sites, in the structure's order.", "Moments that are too large can reverse the polarisation's sign, as they do in iron.", "In our tests r²SCAN made most magnetic metals' net moments too large, a few by over half. A weak moment can be several times too large, and even a large one may not be real.", "r²SCAN's large moments on Mn made several metals' volumes over 5% too large in our tests."], "caution": "Some of these results are doubtful; see the notes after them.", "structure": {"cell": {"a": 6.961, "c": 4.822}, "sites": [["Mn", "4d", "1/3", "2/3", 0], ["Mn", "6g", 0.2428, 0, 0.25], ["Si", "6g", 0.5999, 0, 0.25]], "relaxed_in": "r²SCAN", "starting_structure": "a measured one from the Crystallography Open Database"}, "values": {"magnetic_order": "ferromagnetic", "kind_of_order_is_decided_in_this_method": true, "net_moment_μB_per_formula_unit": 14.02, "magnetisation_T": 1.62, "site_moments_μB": {"Mn1": 2.34, "Mn2": 3.25, "Si": -0.17}, "spin_polarisation_at_fermi_level_percent": -8, "list_of_orders": [{"order": "parallel spins", "energy_meV_per_magnetic_atom": 0}, {"order": "spins opposed in half of the Mn1–Mn1 pairs at 2.41 Å, 2/3 of the Mn2–Mn2 pairs at 2.93 Å, half at 2.94 Å and 1/4 of the Mn1–Mn2 pairs at 2.95 Å", "energy_meV_per_magnetic_atom": 94}, {"order": "spins opposed in none of the Mn1–Mn1 pairs at 2.41 Å, none of the Mn2–Mn2 pairs at 2.93 Å, none at 2.94 Å and all of the Mn1–Mn2 pairs at 2.95 Å", "energy_meV_per_magnetic_atom": 102}, {"order": "spins opposed in all of the Mn1–Mn1 pairs at 2.41 Å, none of the Mn2–Mn2 pairs at 2.93 Å, all at 2.94 Å and half of the Mn1–Mn2 pairs at 2.95 Å", "energy_meV_per_magnetic_atom": 202}]}, "measured": ["The measured magnetic order is antiferromagnetic, non-collinear, on a bulk sample, at low temperature (quoted by Kang et al., arXiv:2403.14215, 2024).", "The measured ordered moment of its Mn atoms is 2.3 μB, the largest of the sites' moments (quoted by dos Santos et al., arXiv:2011.05455, 2020).", "A real order can be non-collinear, or repeat over a longer distance than any of the few arrangements that are calculated.", "An ordered moment that is measured by neutrons includes the orbital part, and in an antiferromagnet is lowered by zero-point fluctuations of the spins, while a calculated one is the spin within a sphere."], "ground_state": {"method": "r²SCAN", "program": "dft", "energy_above_hull_meV_per_atom": 0}, "notes_on_the_results": {"notes": ["By their coarse meshes of k-points, the list's energies can be several meV off.", "The polarisation is averaged over about 0.1 eV, and is negative since it favours the minority spin.", "This is the lowest state found from 15 collinear starts. The list's distances and energies, per Mn, are from rougher runs with fewer k-points, on the structure relaxed from parallel spins. With the two compared states relaxed and with the full k-points, the best other state lies 88 meV per Mn higher. The list leaves out further states, from +105 up."]}}